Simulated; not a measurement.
{"material": "amorphous Ge₃₈As₇Se₅₅", "nominal_atomic_percent": {"As": 7.0, "Ge": 38.0, "Se": 55.0}, "how_its_cells_were_made": "A learned potential (a NEP) cooled 6 melts of about 99 atoms (starting temperature 1200 K) at 0.7 K/ps, under 0.3 GPa, and another, PET-MAD, annealed them. VASP, in r²SCAN+rVV10 without spin, then relaxed each glass's atoms and volume at 0 K. The melts were cooled under a load, which was chosen to bring six trial glasses near their measured densities. So fast a quench leaves more disorder than a real glass has, and the composition may really crystallise or unmix.", "cell": "Number 5 of 6. One cell's values scatter about the glass's.", "atoms_in_the_cell": {"As": 6, "Ge": 38, "Se": 55}, "structure": {"method": "A learned potential's quench, last relaxed in r²SCAN+rVV10 by our DFT code.", "cubic_cell_side_angstrom": 14.05, "positions_angstrom": {"As": [[2.46, 0.13, 1.84], [11.0, 13.1, 10.96], [0.77, 12.63, 2.83], [3.3, 3.86, 1.5], [9.09, 0.07, 9.9], [4.42, 0.79, 9.15]], "Ge": [[9.67, 1.67, 1.79], [3.44, 5.88, 3.07], [13.03, 1.27, 7.69], [9.78, 6.2, 1.63], [4.48, 4.86, 13.61], [3.43, 12.35, 0.48], [4.85, 10.54, 6.37], [13.25, 7.31, 7.81], [8.26, 4.47, 11.1], [11.23, 11.11, 9.48], [5.64, 12.72, 8.4], [5.94, 6.44, 5.19], [5.96, 4.0, 10.21], [9.35, 8.56, 4.81], [0.8, 13.16, 12.02], [8.67, 4.85, 3.47], [8.75, 7.58, 13.78], [1.02, 9.85, 13.4], [7.08, 13.75, 1.25], [8.28, 7.66, 9.54], [0.3, 10.13, 10.04], [7.51, 10.81, 13.61], [11.26, 12.01, 4.43], [13.68, 0.6, 3.68], [11.09, 3.02, 10.5], [12.48, 0.92, 10.17], [1.51, 6.61, 0.44], [2.47, 12.48, 4.6], [2.11, 5.87, 6.74], [7.56, 12.23, 9.92], [7.29, 2.93, 1.27], [12.48, 3.97, 2.85], [11.55, 10.34, 7.05], [1.41, 1.19, 6.93], [5.35, 7.29, 8.29], [10.09, 9.71, 1.9], [13.47, 5.0, 8.88], [7.77, 0.87, 11.97]], "Se": [[12.31, 3.58, 7.37], [12.24, 9.37, 10.78], [3.55, 7.03, 13.31], [1.74, 4.48, 8.65], [3.14, 7.83, 7.71], [13.71, 7.94, 13.8], [2.11, 9.41, 11.33], [4.0, 0.0, 3.68], [0.42, 12.49, 9.75], [8.92, 13.63, 13.77], [13.98, 1.29, 12.07], [4.14, 10.84, 8.6], [6.01, 7.91, 10.46], [11.72, 0.17, 5.0], [8.17, 0.2, 3.23], [5.7, 11.75, 1.25], [10.37, 9.37, 13.62], [3.16, 13.07, 12.25], [9.49, 4.07, 9.05], [3.75, 1.84, 7.12], [13.64, 11.74, 13.48], [0.95, 2.21, 4.77], [9.48, 2.89, 12.42], [0.13, 6.62, 5.71], [12.95, 10.52, 5.11], [6.56, 3.77, 3.43], [1.54, 7.23, 2.73], [2.72, 10.11, 0.98], [6.08, 12.55, 6.05], [1.63, 12.84, 6.75], [10.23, 3.13, 3.94], [6.52, 8.71, 6.55], [7.99, 9.51, 2.85], [12.77, 4.69, 11.12], [8.53, 6.18, 5.4], [5.88, 4.99, 8.0], [11.09, 11.82, 2.08], [1.17, 4.26, 0.49], [11.41, 4.82, 0.69], [6.84, 4.88, 13.86], [9.6, 11.45, 6.04], [6.15, 11.8, 11.75], [0.43, 9.42, 7.82], [6.54, 1.93, 9.08], [6.61, 8.47, 13.61], [5.55, 1.39, 0.61], [3.36, 4.63, 5.14], [12.94, 1.73, 1.74], [5.3, 7.35, 3.02], [8.91, 10.25, 9.37], [4.06, 3.61, 11.56], [11.01, 7.96, 7.28], [11.14, 7.79, 3.01], [3.33, 10.23, 4.6], [9.42, 6.59, 11.63]]}}, "density": {"method": "The volume that VASP's r²SCAN+rVV10 gave after the learned potential's quench.", "known_error": "It was about 4% under the measured density in 32 chalcogenide glasses and films.", "g_per_cm3": 4.52}, "thermal_conductivity": {"method": "Calculated by the harmonic theory of Allen and Feldman, in r²SCAN+rVV10 without spin, by our plane-wave PAW DFT code. That relaxed the cell's atoms again at its volume, to 0.003 eV/Å, and found its force constants by perturbation theory, at 300 eV and Γ. They were interpolated to 4×4×4 wavevectors, with the long-ranged forces of the Born charges. A mode's diffusivity sums its couplings to the others by the heat flux, and we gave that sum's delta function a Gaussian's standard deviation of 0.44 meV, which is four spacings of the lower half of the modes. The modes have Bose–Einstein statistics, and the structure is frozen at every temperature. Anharmonicity, the long free paths of sound waves, any electrons' heat and a film's interfaces are left out.", "known_error": "It usually reads low, and it failed its check on changes. For about 35 chalcogenide glasses and films at room temperature, it gave a median of about 0.75 of the measured value, and 0.6 to 1.15 for eight in ten. Most bulk selenides read about 0.7, as did Ge₂Sb₂Te₅, the best-measured film, while one laboratory's films and two Te-rich glasses mostly read high. It followed the changes among bulk Ge–Ga–Se glasses, but among like tellurides it did worse than assuming none. Other temperatures are unchecked, and many such glasses soften or crystallise below 600 K.", "at_300_k_w_per_m_k": 0.187, "along_x_y_and_z_at_300_k_w_per_m_k": [0.182, 0.201, 0.178], "by_temperature_w_per_m_k": {"100 K": 0.164, "150 K": 0.177, "200 K": 0.183, "250 K": 0.186, "300 K": 0.187, "400 K": 0.189, "500 K": 0.19, "600 K": 0.19}}, "dielectric_response": {"method": "Perturbation theory in r²SCAN+rVV10 by our DFT code, on one shifted k-point, with the ions' part from the harmonic modes at Γ. One soft mode can dominate that part in a cell.", "known_error": "These weren't checked against measurements, and defect levels in a quenched cell's gap can inflate them. In 99 chalcogenide cells the electronic constant was a median 6% above that of a method in VASP, and the static one 9%.", "electronic_dielectric_constant": 8.8, "static_dielectric_constant": 13.8, "mean_born_charges_e": {"As": 0.09, "Ge": 2.23, "Se": -1.55}}, "run_times": ["r²SCAN+rVV10 relaxation, perturbation theory with a field and Allen–Feldman sums in our DFT code (99 atoms): 1,018 s on 16 vCPUs (AMD EPYC)."]}